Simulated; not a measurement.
{"material": "amorphous Zr₆₃B₂₂Au₁₅", "family": "amorphous metals", "design": {"base": "Zr", "second": "Au", "second_percent": 15, "third": "B", "third_percent": 22, "fourth": null, "fourth_percent": 0}, "nominal_atomic_percent": {"Au": 15.0, "B": 22.0, "Zr": 63.0}, "method": "The learned potential PET-MAD-S 1.6 cooled 6 melts of about 100 atoms (starting temperature 4200 to 4500 K) at 120 K/ps, with its pressure corrected to DFT's, to 45% of their starting temperature, and then to 300 K in a few ps. r²SCAN then relaxed each glass's atoms and volume at 0 K. So fast a quench leaves more disorder than a real glass has, and the composition may really crystallise or unmix. VASP then calculated the cells in r²SCAN at one k-point, without spin. A cell counts as relaxed if no force is over 0.15 eV/Å. For the moduli, our DFT code relaxed the atoms of each cell further, to a tolerance of 0.01 eV/Å, in r²SCAN at one k-point, at VASP's volume and with spin treated as in VASP. In the cells that gave moduli, atoms moved by up to 0.20 Å, so some of the moduli are of a slightly different structure from the other values'. Our DFT code then relaxed the atoms again under each of six strains, at ±1%. A cell gives no moduli if an atom then moves by over 0.15 Å. The cells that stay elastic may be stiffer than the others. A standard error from two or three cells can be far too small. One k-point is coarse for a metal, so a finer mesh could move the moduli either way. The moduli are Voigt's averages, an upper bound. Neighbours are counted within the mean of their solid-angle shells (but within 0.4 Å of the sum of their covalent radii for a pair of B or P with B, Si, P or Ge), and their means are over the atoms. The mean bond length averages each kind of bond's median. In the list of neighbours alone, the pairs of Zr with any metal are instead counted up to the first minimum in each pair's radial distribution function, pooled over our metallic glasses: 3.92 Å for Au–Zr and 4.18 Å for Zr–Zr. Those minima are broad, and cutoffs that were 0.1 Å shorter would lower the count around Zr by 2%. The longest of those pairs needn't touch. The solid-angle shells leave out a large atom's furthest neighbours, so the mean coordination number is under this list's average of 12.8, and the mean bond length is shorter than it would be over this list's pairs. Counts up to those minima weren't in the check against measurements. The formation energy is from the elements' crystals and molecules, whose runs had their own cutoff and k-meshes, with no correction.", "check_against_measurements": {"summary": "Against measurements on amorphous metals, this method's mean error, and its root-mean-square error in a change, were: density 3% high and 9% (31 cases); Young's modulus 9% low and 17% (58 cases, and 2 with no value). Over amorphous materials of all sorts, they were 1% high and 2% for 50 bond lengths, and 1% high and 13% for 53 coordination numbers. No formation energy or thermal conductivity was compared. Magnetisations were compared almost only for alloys rich in Fe, Co and Ni. The spins start parallel, so a dilute alloy can keep a moment here and really be no ferromagnet, as Co₄₅Y₅₅ did, with 0.12 T. Moduli for which DFT relaxed the atoms under strain, as here, weren't compared with measurements. In those that were, a learned potential proposed how the atoms shift, which relaxes them less fully, and so gives stiffer values. So this record's method is probably further below measured moduli, on average, than that comparison shows.", "properties": {"density": {"bar": "missed, with an error in a change of 9%, against a bar of 5.5% and 80% for predicting no change", "least_change_taken_as_resolved": "10%"}, "Young's modulus": {"bar": "unchecked", "least_change_taken_as_resolved": "22%"}}}, "caution": "Some of these results are doubtful; see the notes after them.", "density_g_per_cm3": {"mean": 7.955, "standard_error": 0.022, "cells": 6}, "youngs_modulus_gpa": {"mean": 78.579, "standard_error": 2.353, "cells": 3}, "mean_coordination": {"mean": 11.61, "standard_error": 0.051, "cells": 6}, "mean_bond_length_angstrom": {"mean": 2.969, "standard_error": 0.004, "cells": 6}, "formation_energy_ev_per_atom": {"mean": -0.316, "standard_error": 0.003, "cells": 6}, "reuss_lower_bound_on_youngs_modulus_gpa": 65.56, "neighbours": {"Au": {"Au": {"number": 1.111, "median_distance_angstrom": 2.94}, "B": {"number": 0.633, "median_distance_angstrom": 2.966}, "Zr": {"number": 9.211, "median_distance_angstrom": 2.985}}, "B": {"Au": {"number": 0.432, "median_distance_angstrom": 2.966}, "B": {"number": 0.97, "median_distance_angstrom": 1.747}, "Zr": {"number": 6.758, "median_distance_angstrom": 2.53}}, "Zr": {"Au": {"number": 2.193, "median_distance_angstrom": 2.985}, "B": {"number": 2.36, "median_distance_angstrom": 2.53}, "Zr": {"number": 10.243, "median_distance_angstrom": 3.322}}}, "notes_on_the_results": {"remarks": ["Cell 1 gave no elastic constants. An atom moved by over 0.15 Å under a strain of 1%, which doesn't count as elastic.", "Cell 3 gave no elastic constants. An atom moved by over 0.15 Å under a strain of 1%, which doesn't count as elastic.", "Cell 6 gave no elastic constants. An atom moved by over 0.15 Å under a strain of 1%, which doesn't count as elastic.", "For Au–B, over half of the pairs counted lie more than 0.4 Å beyond the sum of their covalent radii, so the figures may take in near contacts as well as bonds."]}, "run_times": ["tight r²SCAN relaxation in our DFT code, 6 runs (98 to 102 atoms): 46 to 158 s each on 16 vCPUs (AMD EPYC, Intel Xeon).", "r²SCAN relaxations in our DFT code at a strain of each sign, 23 runs (98 to 102 atoms): 66 to 230 s each on 16 vCPUs (AMD EPYC, Intel Xeon)."]}